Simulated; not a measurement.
{"formula": "Sc2Ag4Zn5", "space_group": "Fmmm", "property": "electric field gradients and quadrupole couplings", "method": {"name": "r²SCAN", "program": "dft", "known_error": "In our tests on 74 crystals, 83 quadrupole couplings of various elements lay typically 10% from the measured ones, and within 25% four times in five, though small ones can be far off."}, "notes": ["The gradients are for atoms at rest. Vzz is the tensor's principal value of largest size. A coupling is the size of eQVzz/h, for the isotope's tabulated quadrupole moment Q (Stone, IAEA, INDC(NDS)-0833, 2021). A site's number counts its element's sites in the structure's order."], "caution": "Some of these results are doubtful; see the notes after them.", "structure": {"cell": {"a": 5.172, "b": 8.694, "c": 17.648}, "sites": [["Sc", "8i", 0, 0, 0.3999], ["Ag", "16m", 0, 0.1639, 0.1301], ["Zn", "4a", 0, 0, 0], ["Zn", "8e", 0.25, 0.25, 0], ["Zn", "8f", 0.25, 0.25, 0.25]], "relaxed_in": "r²SCAN", "starting_structure": "a guess, made by putting other elements into a known structure and scaling its cell"}, "values": {"sites": {"Sc": {"Vzz_1e21_V_per_m2": 3.14, "asymmetry": 0.17, "Vzz_axis": "along c", "isotope": "45Sc", "quadrupole_coupling_size_MHz": 16.7, "highest_NQR_line_MHz": 3.57}, "Ag": {"Vzz_1e21_V_per_m2": -2.91, "asymmetry": 0.91}, "Zn1": {"Vzz_1e21_V_per_m2": 0.74, "asymmetry": 0.46, "isotope": "67Zn", "quadrupole_coupling_size_MHz": 2.18, "highest_NQR_line_MHz": 0.629}, "Zn2": {"Vzz_1e21_V_per_m2": -1.52, "asymmetry": 0.11, "isotope": "67Zn", "quadrupole_coupling_size_MHz": 4.5, "highest_NQR_line_MHz": 1.35}, "Zn3": {"Vzz_1e21_V_per_m2": 7.77, "asymmetry": 0.61, "isotope": "67Zn", "quadrupole_coupling_size_MHz": 22.9, "highest_NQR_line_MHz": 6.47}}}, "ground_state": {"method": "r²SCAN", "program": "dft", "energy_above_hull_meV_per_atom": 94, "magnetic_order": "none"}, "notes_on_the_results": {"notes": ["At Ag, Zn1, Zn2 and Zn3, a coarser mesh of k-points may change the gradient by up to a quarter, or by 0.04 × 10²¹ V/m² where it is small.", "Where the asymmetry is near 1, Vzz's sign and axis say little.", "The remaining notes are on the crystal's structure and ground state.", "The crystal's relaxation moved far from the starting structure."]}, "run_times": {"this_property": ["r²SCAN single point with electric field gradients (11 atoms, 960 k-points): 19 s on 16 vCPUs (AMD EPYC).", "r²SCAN single point with electric field gradients (11 atoms, 448 k-points): 32 s on 4 vCPUs (AMD EPYC).", "Together these used 7.2 vCPU-minutes."]}}